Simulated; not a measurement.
{"formula": "C4H6ClCuN10", "space_group": "P2/c", "property": "band gap under pressure", "method": {"name": "r²SCAN+rVV10, from cells of slightly less and more volume with the shape and atoms relaxed, at 0 K", "program": "dft", "known_error": "In our tests of r²SCAN on nine mostly stiff crystals without moments, the gap's dE/d ln V was on average 1.0 eV from the measured one and its dE/dP 7 meV per GPa, though a soft crystal's error per GPa can be many times that."}, "notes": ["Its molecules, chains or layers are only weakly bound to one another, so the modulus, and any slope per GPa, is rough.", "The remaining notes are on the crystal's structure and ground state.", "r²SCAN+rVV10 puts Cu's and Ag's filled d levels too high, so such a compound's gap is typically 0.6 to 1.1 eV too narrow, and can close."], "caution": "Some of these results are doubtful; see the notes after them.", "values": {"gap_slope_with_pressure_meV_per_GPa": -212, "gap_slope_with_log_volume_eV": 2.42, "least_direct_gap_slope_with_log_volume_eV": 2.42, "hydrostatic_bulk_modulus_GPa": 11.4}, "structure": {"cell": {"a": 8.542, "b": 6.125, "c": 9.855, "beta": 107.14}, "sites": [["Cu", "2e", 0, 0.2097, 0.25], ["C", "4g", 0.1748, 0.0786, 0.9652], ["C", "4g", 0.3228, 0.4006, 0.0996], ["N", "4g", 0.0538, 0.0735, 0.0281], ["N", "4g", 0.189, 0.0409, 0.3561], ["N", "4g", 0.2987, 0.2221, 0.9991], ["N", "4g", 0.3225, 0.0341, 0.825], ["N", "4g", 0.3883, 0.1927, 0.9106], ["H", "4g", 0.2132, 0.4974, 0.5712], ["H", "4g", 0.3411, 0.3338, 0.2055], ["H", "4g", 0.4288, 0.494, 0.094], ["Cl", "2e", 0, 0.5667, 0.25]], "relaxed_in": "r²SCAN+rVV10", "starting_structure": "a measured one from the Crystallography Open Database"}, "ground_state": {"method": "r²SCAN+rVV10", "program": "dft", "energy_above_hull_meV_per_atom": 385, "band_gap_eV": 0.45, "magnetic_order": "none"}, "notes_on_the_results": {"notes": ["With 2% less and more volume (steps of 0.02 in ln V), and the shape and atoms relaxed, the pressure changes by +0.24 and −0.22 GPa, which is a bulk modulus of 11.4 GPa. Each 1% of volume changes a by 0.25%, b by 0.20% and c by 0.57%, and the angles too.", "The r²SCAN+rVV10 gap changes by −47 meV when squeezed and by +50 meV when stretched, so dE/d ln V is 2.42 eV and dE/dP is −212.4 meV per GPa.", "The gap stays direct, so the least direct gap has nearly the same slope.", "Its elastic constants didn't settle whether the structure is mechanically stable, and these results are for it with its symmetry kept."]}, "run_times": {"this_property": ["r²SCAN+rVV10 relaxation in a fixed cell, 9 runs (44 atoms, 80 k-points): from 15 s (4 steps) to 1.8 min (11 steps) on 16 vCPUs, summing to 7.0 min.", "r²SCAN+rVV10 single point with band energies, 3 runs (44 atoms, bands at 42 k-points): from 9 s to 32 s (both of those: 48 k-points) on 16 vCPUs, summing to 62 s.", "Together these used 2.2 vCPU-hours."]}}